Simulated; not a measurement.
{"material": "amorphous SiO₂/largely crystalline HfO₂ with an oxide layer of 75% Nb and 25% Sc", "family": "dipole layers between amorphous silica and largely crystalline hafnia", "design": {"dopant": "Sc", "codopant": "Nb", "share": 75}, "added_cations_1e14_per_cm2": {"Nb": 5.44, "Sc": 1.81}, "method": "Learned potentials made this structure. NEP89 quenched the two films, and PET-MAD relaxed them, and then, with every mass set to 25 u, melted the middle of the stack at 5000 K, held it at 3200 K for 4.5 ps, cooled it to 1400 K in 9 ps and then to 100 K, and relaxed it. r²SCAN at 500 eV (PAW, Γ point, dipole correction) then relaxed it for up to 12 steps, towards 0.12 eV/Å. Atoms tagged 0 stayed where the potentials put them, and those tagged 2 moved as one body. The undoped stacks' and crystalline oxides' values were calculated beforehand in the DFT code, with the same PAW files. A threshold shift is the vacuum step of a blank, which is the same stack with a layer of HfO₂, less this stack's.", "check_against_measurements": "This method missed its check: for six elements, differences between mean shifts were 0.32 V off, where 0.25 was allowed and predicting no change gives 0.44. That supports a large change's direction, and not its size. The other quantities are unchecked. No measured shift was compared for Nb. Measured with Sc alone, in other stacks: −0.05 V for a whole film of its oxide, with fixed charge taken out (Adachi et al., ECS Transactions 11(4), 157, 2007).", "limits": "There is no silicon channel, gate metal or fixed charge, and the layer was put at the interface by hand. The potentials have no explicit long-range electrostatics. PET-MAD's energies favour large dipoles more than r²SCAN's do, so it probably exaggerates differences between layers. The slab's free faces can set its gap. The melt's height is fixed by an assumed volume for each oxide, which the added thickness mostly repeats.", "note": "This is one small glass. Its step scatters from glass to glass by 0.6 to 1.2 V, depending on the layer, so only the mean of many is a prediction. A state's shares are as the DFT code divides it among the atoms, and another division would give other shares.", "zero_of_the_shifts": "The blank only adds HfO₂ to HfO₂, which should shift nothing, yet its vacuum step lies 0.26 ± 0.05 V from that of the stack with no layer, for an unknown cause. So the zero of these shifts is unsure by about that much, and those from the blank were mostly more negative than the measured ones. This layer's mean shift is negative from the blank and positive from the stack with no layer, so the calculation doesn't show which way it moves a threshold.", "threshold_shift_of_all_cells_V": {"mean": -0.205, "standard_error": 0.066, "cells": 126, "mean_from_the_stack_with_no_layer": 0.056}, "r2SCAN": {"vacuum_step_hafnia_less_silica_eV": -1.398, "slab_gap_eV": 3.25, "highest_filled_state_shares": {"O": 0.95, "Si": 0.02, "Hf": 0.01, "Nb": 0.01, "Sc": 0.01}, "lowest_empty_state_shares": {"O": 0.31, "Si": 0.0, "Hf": 0.06, "Nb": 0.62, "Sc": 0.0}, "threshold_shift_V": -0.02, "largest_force_left_eV_per_angstrom": 0.091, "dopants": {"Nb": {"effective_coordination_number": 4.95, "oxygen_bond_angstrom": 1.955, "share_of_its_oxygens_on_Si": 0.17, "share_of_its_oxygens_on_Hf": 0.66}, "Sc": {"effective_coordination_number": 6.04, "oxygen_bond_angstrom": 2.153, "share_of_its_oxygens_on_Si": 0.33, "share_of_its_oxygens_on_Hf": 0.67}}, "Si_O_Si_bridges": 44, "oxygens_on_one_Si": 8, "O_O_bonds": 0}, "structure_from_the_learned_potentials": {"cell_angstrom": [10.5, 10.5, 30.0], "elements": "O O O O O O Si O O O O O Si Si O O Si O O Si O O Si Si O O O Si O Si Si O O O O O Si O O O Si O O Si Si Si O Si Si Si Si Si O O Si Si O O O O O Si O O Si O O O O O O O Hf O Hf Hf O Hf Hf Hf O Hf O O O O O O O Hf Hf O Hf Hf O O O O Hf O O O Hf O O O O Hf O O O O O Hf O O O Hf Hf Hf O Hf O O O Hf Hf O O O O O O O O O O Hf Hf O O O Hf O O Nb O O O Nb O O Sc Nb O O Nb O Nb O O O Sc O O O O O Nb O", "tags": "11011101000011110100001111110101011001101010001011111001111110011000000121112121222212212121211121221121211211122111211112222122112212222121112211111111111111111111111111", "positions_angstrom": [[7.972, 4.0, 13.851], [3.3, 0.248, 13.784], [5.738, 10.232, 6.524], [3.596, 2.184, 15.56], [2.732, 4.067, 12.788], [3.832, 0.423, 11.152], [6.43, 6.566, 7.753], [1.152, 3.116, 14.913], [1.25, 0.537, 7.638], [0.655, 1.933, 5.517], [3.642, 8.702, 6.963], [6.142, 5.999, 9.274], [6.715, 3.003, 13.58], [5.034, 6.635, 10.259], [10.067, 1.354, 9.286], [5.055, 9.41, 12.849], [0.728, 7.141, 8.154], [2.227, 1.809, 9.694], [9.621, 7.134, 5.607], [8.644, 1.46, 8.492], [10.139, 5.967, 7.911], [3.02, 0.403, 5.845], [4.213, 4.78, 12.644], [10.289, 10.295, 12.483], [5.818, 7.748, 11.088], [9.066, 0.714, 11.966], [7.431, 8.486, 13.011], [1.486, 4.323, 13.834], [0.461, 9.756, 5.412], [3.496, 6.153, 15.042], [0.999, 1.764, 8.674], [4.404, 5.449, 11.173], [2.16, 6.698, 7.501], [1.028, 7.396, 9.769], [6.933, 2.001, 12.349], [4.944, 6.432, 7.038], [1.363, 0.512, 6.021], [7.779, 1.966, 9.836], [9.922, 9.013, 13.433], [7.773, 0.113, 8.266], [3.138, 0.448, 9.703], [8.379, 9.39, 6.095], [2.014, 5.602, 14.694], [7.14, 9.61, 7.152], [4.124, 10.233, 6.902], [3.674, 7.267, 7.673], [0.833, 0.701, 13.264], [10.28, 2.947, 6.502], [8.684, 8.125, 13.929], [6.336, 8.978, 11.971], [1.52, 8.709, 10.615], [7.685, 1.107, 11.241], [0.038, 4.627, 13.16], [0.056, 8.493, 7.558], [9.87, 8.713, 6.105], [3.582, 9.914, 12.417], [6.852, 10.208, 11.049], [2.588, 8.694, 11.907], [5.364, 3.753, 13.098], [6.42, 2.101, 14.961], [0.252, 9.526, 11.125], [9.252, 5.818, 6.555], [8.962, 2.128, 7.04], [5.198, 8.237, 17.349], [9.245, 5.0, 14.114], [9.746, 4.379, 5.911], [3.961, 7.389, 9.268], [6.796, 8.162, 7.816], [7.65, 5.815, 6.96], [4.055, 0.388, 8.395], [0.745, 3.134, 7.817], [2.269, 9.612, 9.524], [5.129, 6.742, 23.058], [1.222, 8.078, 16.8], [1.651, 0.731, 19.142], [8.656, 5.75, 19.217], [5.128, 2.858, 24.531], [6.748, 8.134, 20.447], [3.378, 4.154, 24.161], [4.765, 0.627, 15.238], [1.629, 2.859, 24.534], [6.88, 9.405, 24.159], [10.379, 0.375, 22.773], [6.878, 2.904, 22.577], [1.591, 4.297, 20.536], [5.131, 8.11, 24.529], [5.128, 0.051, 24.583], [10.204, 4.319, 18.671], [3.376, 2.904, 22.576], [7.039, 2.29, 17.057], [3.379, 9.405, 24.159], [10.451, 9.739, 18.658], [6.876, 4.154, 24.161], [10.362, 3.14, 20.492], [2.926, 7.359, 18.675], [8.975, 2.692, 16.806], [3.379, 0.376, 22.769], [5.119, 1.716, 20.864], [8.626, 6.741, 23.059], [10.382, 8.155, 22.573], [8.58, 1.772, 20.948], [7.343, 4.203, 18.495], [10.379, 9.402, 24.16], [1.684, 1.792, 20.851], [3.38, 5.627, 22.772], [5.021, 9.651, 20.703], [3.129, 10.178, 16.283], [1.628, 6.74, 23.057], [10.279, 1.628, 19.174], [1.443, 2.11, 17.287], [6.73, 6.57, 19.032], [8.629, 8.11, 24.53], [8.628, 0.051, 24.588], [6.931, 3.237, 20.489], [8.438, 8.253, 17.838], [8.695, 9.462, 20.651], [10.379, 2.902, 22.579], [8.627, 0.401, 19.317], [10.443, 8.355, 20.436], [3.536, 3.347, 20.47], [6.873, 1.71, 19.07], [5.13, 1.491, 23.058], [3.38, 8.154, 22.574], [1.628, 5.3, 24.584], [5.128, 5.3, 24.586], [1.685, 5.673, 19.025], [1.628, 1.491, 23.061], [8.63, 2.86, 24.534], [8.667, 4.366, 20.721], [5.295, 4.244, 20.716], [8.625, 5.3, 24.587], [6.877, 5.627, 22.771], [1.692, 7.025, 20.921], [6.882, 8.155, 22.573], [1.628, 8.109, 24.528], [6.881, 0.379, 22.771], [1.629, 0.05, 24.586], [3.321, 8.36, 20.466], [10.378, 4.154, 24.163], [1.589, 9.597, 20.538], [5.028, 7.167, 20.942], [8.545, 6.99, 20.873], [8.63, 1.492, 23.062], [10.376, 5.627, 22.773], [6.253, 9.674, 15.301], [3.313, 8.497, 17.035], [5.408, 3.493, 17.243], [6.674, 9.687, 19.022], [8.095, 0.311, 17.223], [6.958, 9.227, 16.947], [5.506, 0.652, 17.252], [9.79, 4.871, 15.641], [1.716, 1.085, 14.995], [5.073, 0.481, 19.334], [3.515, 4.649, 18.905], [0.217, 10.476, 15.968], [10.148, 9.0, 16.809], [4.117, 5.452, 16.377], [5.81, 5.404, 17.608], [8.582, 8.529, 15.512], [6.851, 5.87, 16.335], [3.412, 9.89, 18.833], [3.296, 3.404, 17.137], [3.427, 7.735, 15.324], [1.637, 4.771, 17.199], [8.873, 6.53, 13.803], [4.374, 5.993, 13.705], [3.518, 1.916, 18.925], [0.149, 3.539, 16.781], [10.417, 6.855, 19.048]]}, "structure_after_r2SCAN": {"cell_angstrom": [10.5, 10.5, 30.0], "elements": "O O O O O O Si O O O O O Si Si O O Si O O Si O O Si Si O O O Si O Si Si O O O O O Si O O O Si O O Si Si Si O Si Si Si Si Si O O Si Si O O O O O Si O O Si O O O O O O O Hf O Hf Hf O Hf Hf Hf O Hf O O O O O O O Hf Hf O Hf Hf O O O O Hf O O O Hf O O O O Hf O O O O O Hf O O O Hf Hf Hf O Hf O O O Hf Hf O O O O O O O O O O Hf Hf O O O Hf O O Nb O O O Nb O O Sc Nb O O Nb O Nb O O O Sc O O O O O Nb O", "tags": "11011101000011110100001111110101011001101010001011111001111110011000000121112121222212212121211121221121211211122111211112222122112212222121112211111111111111111111111111", "positions_angstrom": [[7.649, 4.252, 13.672], [3.12, 0.39, 13.705], [5.738, 10.232, 6.524], [3.212, 2.502, 15.405], [2.423, 4.288, 12.685], [3.737, 0.415, 11.15], [6.43, 6.566, 7.753], [0.787, 3.384, 14.77], [1.25, 0.537, 7.638], [0.655, 1.933, 5.517], [3.642, 8.702, 6.963], [6.142, 5.999, 9.274], [6.441, 3.195, 13.448], [5.044, 6.674, 10.244], [10.059, 1.374, 9.293], [4.798, 9.277, 12.779], [0.728, 7.141, 8.154], [2.228, 1.815, 9.679], [9.621, 7.134, 5.607], [8.644, 1.46, 8.492], [10.139, 5.967, 7.911], [3.02, 0.403, 5.845], [3.935, 4.941, 12.592], [10.11, 10.398, 12.334], [5.878, 7.781, 11.036], [8.798, 0.72, 11.889], [7.308, 8.914, 12.927], [1.15, 4.578, 13.688], [0.461, 9.756, 5.412], [3.113, 6.456, 14.907], [0.999, 1.764, 8.674], [4.289, 5.562, 11.144], [2.16, 6.698, 7.501], [0.959, 7.413, 9.772], [6.749, 2.185, 12.248], [4.944, 6.432, 7.038], [1.363, 0.512, 6.021], [7.714, 2.035, 9.758], [9.842, 9.125, 13.336], [7.773, 0.113, 8.266], [3.107, 0.436, 9.682], [8.379, 9.39, 6.095], [1.649, 5.882, 14.529], [7.14, 9.61, 7.152], [4.124, 10.233, 6.902], [3.674, 7.267, 7.673], [0.629, 0.887, 13.058], [10.28, 2.947, 6.502], [8.505, 8.366, 13.803], [6.129, 9.118, 11.888], [1.365, 8.772, 10.58], [7.457, 1.218, 11.161], [-0.281, 4.881, 12.974], [0.056, 8.493, 7.558], [9.87, 8.713, 6.105], [3.388, 9.943, 12.413], [6.496, 10.404, 10.961], [2.318, 8.784, 11.944], [5.038, 3.858, 13.016], [6.123, 2.373, 14.869], [0.071, 9.628, 10.973], [9.252, 5.818, 6.555], [8.962, 2.128, 7.04], [4.786, 8.544, 17.219], [8.918, 5.25, 13.912], [9.746, 4.379, 5.911], [3.961, 7.389, 9.268], [6.796, 8.162, 7.816], [7.65, 5.815, 6.96], [4.055, 0.388, 8.395], [0.745, 3.134, 7.817], [2.218, 9.61, 9.51], [4.68, 7.151, 22.927], [0.825, 8.448, 16.669], [1.223, 1.103, 19.014], [8.224, 6.136, 19.075], [4.679, 3.267, 24.4], [6.306, 8.502, 20.319], [2.929, 4.563, 24.03], [4.437, 0.979, 15.173], [1.18, 3.268, 24.402], [6.431, 9.814, 24.028], [9.93, 0.784, 22.642], [6.429, 3.314, 22.446], [1.144, 4.692, 20.412], [4.682, 8.519, 24.398], [4.679, 0.46, 24.452], [9.778, 4.694, 18.537], [2.927, 3.312, 22.445], [6.638, 2.663, 16.959], [2.93, 9.814, 24.028], [9.999, 10.107, 18.528], [6.427, 4.563, 24.03], [9.918, 3.536, 20.356], [2.502, 7.718, 18.545], [8.567, 3.051, 16.744], [2.93, 0.786, 22.638], [4.675, 2.1, 20.743], [8.177, 7.15, 22.928], [9.933, 8.564, 22.442], [8.138, 2.174, 20.815], [6.9, 4.568, 18.38], [9.93, 9.811, 24.029], [1.266, 2.188, 20.713], [2.931, 6.036, 22.641], [4.586, 10.037, 20.605], [2.734, 10.507, 16.178], [1.179, 7.15, 22.926], [9.857, 2.0, 19.061], [1.054, 2.46, 17.175], [6.294, 6.927, 18.924], [8.18, 8.518, 24.399], [8.179, 0.46, 24.457], [6.491, 3.632, 20.358], [7.993, 8.587, 17.706], [8.259, 9.852, 20.521], [9.93, 3.311, 22.448], [8.202, 0.786, 19.197], [10.001, 8.733, 20.296], [3.086, 3.718, 20.339], [6.43, 2.075, 18.958], [4.681, 1.9, 22.927], [2.931, 8.563, 22.443], [1.179, 5.709, 24.453], [4.679, 5.71, 24.455], [1.249, 6.038, 18.885], [1.179, 1.9, 22.93], [8.181, 3.269, 24.403], [8.229, 4.767, 20.591], [4.848, 4.62, 20.581], [8.176, 5.709, 24.456], [6.428, 6.036, 22.64], [1.248, 7.421, 20.788], [6.433, 8.564, 22.442], [1.179, 8.518, 24.397], [6.432, 0.788, 22.64], [1.18, 0.459, 24.455], [2.877, 8.741, 20.33], [9.928, 4.564, 24.032], [1.145, 9.987, 20.399], [4.58, 7.554, 20.811], [8.119, 7.384, 20.733], [8.181, 1.901, 22.931], [9.927, 6.036, 22.642], [5.925, 10.004, 15.19], [2.894, 8.815, 16.877], [4.987, 3.843, 17.099], [6.227, 10.049, 18.91], [7.679, 0.652, 17.12], [6.537, 9.552, 16.862], [5.093, 0.995, 17.15], [9.43, 5.141, 15.45], [1.401, 1.349, 14.807], [4.635, 0.851, 19.223], [3.069, 4.998, 18.768], [-0.152, 10.853, 15.814], [9.756, 9.388, 16.662], [3.672, 5.819, 16.301], [5.376, 5.774, 17.489], [8.341, 8.778, 15.371], [6.428, 6.216, 16.221], [3.0, 10.249, 18.712], [2.886, 3.732, 17.003], [3.024, 8.048, 15.155], [1.206, 5.112, 17.061], [8.519, 6.769, 13.607], [4.077, 6.154, 13.658], [3.099, 2.273, 18.793], [-0.243, 3.865, 16.65], [9.986, 7.231, 18.91]]}, "run_times": ["melt and quench of 2 cells with the learned potential PET-MAD, 64 runs (170 atoms): 2,147 to 6,907 s each on 4 vCPUs (AMD EPYC, Intel Xeon).", "r²SCAN relaxation, 126 runs (170 atoms): 148 to 974 s each on 16 vCPUs (AMD EPYC, Intel Xeon).", "HSE06 single point, 4 runs (170 atoms): 543 to 800 s each on 16 vCPUs (AMD EPYC, Intel Xeon)."]}